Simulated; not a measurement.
{"formula": "Ba3Te2Br", "space_group": "C2/m", "property": "orbital make-up of the electronic states", "method": {"name": "r²SCAN+rVV10, with Löwdin's projections of the states", "program": "our DFT code", "known_error": "In our tests on 61 crystals, our DFT code and VASP agreed within 0.05 eV on a centre and 1 point on a share nine times in ten, but another choice of orbitals often changes a share by 10 to 60% of itself, and typically moves a centre by 0.1 eV, or by 0.3 for an early metal's d and 0.7 for a metal's p."}, "notes": ["Our DFT code projects the states on free atoms' orbitals, made orthogonal by Löwdin's method, and our own script averages over energy, so counts and shares are approximate.", "A shell's centre is the mean energy of the middle 80% of its filled states, over all its element's atoms, and its marks are the means around their 10% and 90% points. Its count includes its share of the bonds, so a formally empty shell has one too.", "Energies are from the Fermi level, and states are counted down to −17 eV. A shell may have gaps between its marks, so its centre is a mean and needn't be a level. Weight in a distant band can pull a mark far out, and the centre too.", "Densities of states are of both spins, and are converged to about 5%, except beside narrow peaks and in dips. Those at the Fermi level are averaged over about 0.1 eV, so beside a steep edge they take in its tail.", "The rest of the states lies in shells that aren't named, such as most elements' outer s, or in no orbital, as between the atoms. Most metals' empty p shells aren't projected on, so their neighbours' counts and shares take in part of that weight.", "The empty d shell of Ba is projected on for the shares, and not for the counts.", "The d shell of Ba is wide enough to take in part of the neighbours' states, so its weight at the Fermi level can be too high.", "These states are calculated without spin–orbit coupling, which would split Ba 5p, Br 4p and Te 5p."], "structure": {"cell": {"a": 8.438, "b": 14.61, "c": 8.364, "beta": 109.6}, "sites": [["Ba", "4i", 0.2522, 0, 0.7523], ["Ba", "8j", 0.25, 0.334, 0.7521], ["Te", "2a", 0, 0, 0], ["Te", "2d", 0, 0.5, 0.5], ["Te", "4g", 0, 0.3331, 0], ["Br", "4h", 0, 0.1664, 0.5]], "relaxed_in": "r²SCAN+rVV10", "starting_structure": "a calculated one from the Alexandria database"}, "values": {"filled_shells": {"Ba 5p": {"electrons_per_atom": 6.0, "centre_eV": -15.03, "lower_mark_eV": -15.3, "upper_mark_eV": -14.7}, "Te 5s": {"electrons_per_atom": 1.8, "centre_eV": -11.81, "lower_mark_eV": -13.2, "upper_mark_eV": -11.6}, "Te 5p": {"electrons_per_atom": 5.4, "centre_eV": -3.55, "lower_mark_eV": -4.1, "upper_mark_eV": -3.1}, "Br 4p": {"electrons_per_atom": 5.8, "centre_eV": -6.16, "lower_mark_eV": -6.3, "upper_mark_eV": -6.1}}, "states_at_the_fermi_level_per_eV_per_atom": 0.35, "mean_states_per_eV_per_atom_in_ranges_from_the_fermi_level": {"−1.5 to 0 eV": 0.11, "−0.3 to 0 eV": 0.31, "0 to 0.3 eV": 0.45, "0 to 1.5 eV": 0.72}, "shares_at_the_fermi_level_percent": {"Ba 5d": 90, "Te 5p": 3, "Br 4p": 1, "the rest": 5}, "states_at_the_fermi_level_per_eV_per_atom_of_its_element": {"Ba 5d": 0.63, "Te 5s": 0.001, "Te 5p": 0.035, "Br 4p": 0.027}}, "ground_state": {"method": "r²SCAN+rVV10", "program": "our DFT code", "energy_above_hull_meV_per_atom": 6, "magnetic_order": "none"}, "notes_on_the_results": {"notes": ["Within 1.5 eV of the Fermi level the density of states, per eV and atom and averaged over about 0.1 eV, is highest (0.96) at +1.30 eV. Unaveraged, it is under 0.002, as in a gap or a very light band, from about −2.89 to −0.79 eV."]}, "run_times": {"this_property": ["Our DFT code, r²SCAN+rVV10 single point with density of states, 2 runs (12 atoms, 5×5×5 k-mesh, 900-point k-mesh for the density of states): 91 s to 1.8 min each on 16 vCPUs (Intel Xeon).", "Of these, the runs added for the analysis of the shells (methods run: r²SCAN+rVV10) used 28 vCPU-minutes.", "Of these, the runs added for the analysis of the Fermi level (methods run: r²SCAN+rVV10) used 24 vCPU-minutes.", "A calculation may also rest on runs that weren't added for it."]}}